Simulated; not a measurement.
{"formula": "Mg2HgCdS4", "space_group": "I-42m", "property": "lattice thermal conductivity", "of": {"temperature_K": 300}, "method": {"name": "the phonons' Boltzmann equation with three-phonon, four-phonon and isotope scattering, and wave-like tunnelling between branches, on forces from r²SCAN", "program": "The DFT code, phono3py 4.13 and FourPhonon 1.3, with our own scripts for the force constants", "known_error": "In our test of r²SCAN near 300 K on 44 crystals that are bonded in three dimensions, it lay typically 13% above single crystals' measured values and 50% above polycrystals', and one in ten was off by a factor of 2."}, "notes": ["Mg and Hg are ordered here on sites with like surroundings, over which a real sample may mix them at random. The conductivity is the ordered model's. Scattering by disorder is left out, so the disordered alloy's may be several times lower, above all where it mixes unlike masses.", "The conductivity is a mean over directions, for the perfect lattice as it is at 0 K, whether or not that survives to this temperature.", "The force constants were fitted to the forces in 140 randomly displaced supercells, with Born charges found by perturbation theory with r²SCAN.", "The strongest bonds set the cubic forces' share, which says little of a loosely held atom.", "The carriers' medians are weighted by the heat that each mode carries, and that of the free path needn't be the product of the other two. These medians follow whichever modes still carry the heat, so more scattering can raise them.", "The carriers' speed along a direction is only its part that way, and the figures that name no direction are of the mean.", "Branches are counted from the lowest at each wavevector.", "The phonons' mesh has 1,210 wavevectors, and a listed mode's share of the heat is that of all its equivalent wavevectors together. The modes nearest Γ also stand for the longer waves that the mesh misses, so their shares, and those of the lowest frequencies, depend on the mesh. The four-phonon rates are sampled at random, so the lifetime and share of a mode that is scattered mostly that way can be far off.", "Tunnelling between branches is in the conductivity, and is left out of the shares of the heat and of the medians.", "The grains' walls are taken to scatter every phonon. The values by axis within one grain have the bulk crystal's tunnelling.", "Wavevectors q are in the reciprocal axes of the conventional cell.", "The values leave out spin–orbit coupling.", "The remaining notes are on the crystal's structure and ground state.", "The gap in r²SCAN is typically 20 to 30% too narrow, by our tests."], "structure": {"cell": {"a": 5.799, "c": 11.475}, "sites": [["Mg", "4d", 0, 0.5, 0.25], ["Hg", "2a", 0, 0, 0], ["Cd", "2b", 0, 0, 0.5], ["S", "8i", 0.2479, 0.2479, 0.3673]], "relaxed_in": "r²SCAN", "starting_structure": "a calculated one from the Alexandria database"}, "values": {"conductivity_W_per_m_K": 3.9, "conductivity_by_axis_W_per_m_K": {"a": 4.8, "b": 4.8, "c": 2.1}, "isotopically_pure_conductivity_W_per_m_K": 4.0, "conductivity_in_100_nm_grains_W_per_m_K": 2.5, "conductivity_by_axis_within_one_100_nm_grain_W_per_m_K": {"a": 3.3, "b": 3.3, "c": 1.0}, "frequency_below_which_heat_is_carried_in_100_nm_grains_cm-1": {"50%": 105, "90%": 170}, "percent_of_heat_by_the_lowest_three_branches_in_100_nm_grains": 26, "lattice_thermal_diffusivity_mm2_per_s": 2.5, "isochoric_heat_capacity_MJ_per_m3_K": 1.56, "heat_carriers": {"median_free_path_nm": 17, "median_speed_km_per_s": 2.4, "median_lifetime_ps": 7.4, "percent_of_heat_capacity_that_carries_half_the_heat": 1.9}, "heat_carriers_along_the_best_direction": {"median_speed_km_per_s": 2.1, "median_lifetime_ps": 5.4, "percent_of_heat_capacity_that_carries_half_the_heat": 1.7}, "heat_carriers_along_the_worst_direction": {"median_speed_km_per_s": 1.5, "median_lifetime_ps": 69, "percent_of_heat_capacity_that_carries_half_the_heat": 0.1}, "frequency_below_which_heat_is_carried_cm-1": {"50%": 59, "90%": 148}, "percent_of_heat_by_frequency_cm-1": {"0 to 20": 24, "20 to 40": 23, "40 to 60": 3, "60 to 80": 3, "80 to 100": 11, "100 to 120": 15, "120 to 140": 10, "140 to 160": 4, "160 to 180": 1, "180 to 200": 1, "over 200": 4}, "percent_of_heat_by_branch": {"1": 21, "2": 18, "3": 9, "4": 2, "5": 1, "6": 1, "7 to 24": 47}, "modes_that_carry_the_most_heat": [{"branch": 2, "at": "q = (1/11, 0, 0)", "equivalent_wavevectors": 4, "frequency_cm-1": 13, "speed_km_per_s": 2.4, "lifetime_ps": 390, "percent_of_heat": 7.2}, {"branch": 1, "at": "q = (1/11, 0, 0)", "equivalent_wavevectors": 4, "frequency_cm-1": 10, "speed_km_per_s": 1.9, "lifetime_ps": 330, "percent_of_heat": 4.0}, {"branch": 3, "at": "q = (1/11, 0, 0)", "equivalent_wavevectors": 4, "frequency_cm-1": 21, "speed_km_per_s": 3.7, "lifetime_ps": 80, "percent_of_heat": 3.7}, {"branch": 1, "at": "q = (1/11, 0, 1/5)", "equivalent_wavevectors": 8, "frequency_cm-1": 12, "speed_km_per_s": 1.4, "lifetime_ps": 200, "percent_of_heat": 2.5}, {"branch": 1, "at": "q = (1/11, 1/11, 1/5)", "equivalent_wavevectors": 8, "frequency_cm-1": 16, "speed_km_per_s": 1.6, "lifetime_ps": 170, "percent_of_heat": 2.2}, {"branch": 2, "at": "q = (0, 0, 1/5)", "equivalent_wavevectors": 2, "frequency_cm-1": 13, "speed_km_per_s": 2.1, "lifetime_ps": 220, "percent_of_heat": 1.9}, {"branch": 1, "at": "q = (0, 0, 1/5)", "equivalent_wavevectors": 2, "frequency_cm-1": 13, "speed_km_per_s": 2.1, "lifetime_ps": 220, "percent_of_heat": 1.9}, {"branch": 3, "at": "q = (0, 0, 1/5)", "equivalent_wavevectors": 2, "frequency_cm-1": 23, "speed_km_per_s": 3.8, "lifetime_ps": 69, "percent_of_heat": 1.9}], "heat_capacity_weighted_anharmonic_linewidth_percent_of_frequency": 2.3, "cubic_forces_at_classical_thermal_displacements_percent_of_harmonic": 24, "four_phonon_percent_of_heat_carrying_phonons_scattering": 23, "tunnelling_percent_of_conductivity": 3}, "ground_state": {"method": "r²SCAN", "program": "dft", "energy_above_hull_meV_per_atom": 27, "magnetic_order": "none"}, "notes_on_the_results": {"notes": ["The conductivity would be 32% higher without four-phonon scattering, and 1% lower in the relaxation-time approximation.", "Our own correction for the longest sound waves, which phono3py's mesh samples poorly, gives 12% of the conductivity.", "Tunnelling isn't calculated again for the mean values without four-phonon scattering, with one isotope of each element and in grains, but is held at 0.13 W/(m K).", "By the fitted force constants, the lowest optical mode at Γ is 46 cm⁻¹, moving the atoms mostly along c, with 46% of its kinetic energy on Hg and 44% on Cd; and the lowest mode of the waves that double the cell, at q = (1/2, 1/2, 0), is 31 cm⁻¹, moving the atoms mostly perpendicular to c, with 70% of its kinetic energy on Hg and 21% on Cd. Under 40 cm⁻¹ the fit can be off by tens of cm⁻¹, and can hide a weak instability.", "A separate calculation of its harmonic spectrum, by frozen waves, found no imaginary mode at its own wavevectors."]}, "run_times": {"this_property": ["Drawing of randomly displaced supercells: 1 s on 4 vCPUs (AMD EPYC).", "r²SCAN single point, 80 runs: from 9 s (40 atoms, 9 k-points) to 21 s (40 atoms, 12 k-points) on 16 vCPUs (AMD EPYC), summing to 17 min.", "r²SCAN single point, 64 runs: from 13 s (24 atoms, 9 k-points) to 31 s (40 atoms, 6 k-points) on 4 vCPUs (AMD EPYC), summing to 22 min.", "r²SCAN DFPT permittivity and Born charges with their ground state (8 atoms, 75 k-points, further k-points of its own for the field's response): 40 s on 4 vCPUs (AMD EPYC).", "phono3py and FourPhonon, phonon Boltzmann transport with three-phonon scattering and randomly sampled four-phonon processes, after a fit of force constants to given forces (8 atoms, 1,210 three-phonon q-points): 2.7 min on 16 vCPUs (Intel Xeon).", "Together these used 6.7 vCPU-hours."]}}